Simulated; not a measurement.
{"formula": "Li4ScNp3S8", "space_group": "R-3m", "property": "plasma frequency and Fermi velocity", "method": {"name": "r²SCAN", "program": "The DFT code and BoltzTraP2 26.3.1", "known_error": "In our tests on 28 metals, its plasma frequencies missed the measured ones by 13% in the median and were mostly too high, most of all in the magnets Fe and FeSn, at 1.7 and 2.6 times the measured."}, "notes": ["In reality an actinide's 5f bands are much changed by spin–orbit coupling and by correlation, which are left out, so these figures are only a rough guide wherever those bands reach the Fermi level.", "These are the figures of the magnetic order that is given, and can change much with that order.", "The remaining notes are on the crystal's structure and ground state.", "A partly filled 5f shell has several states in r²SCAN, and a calculation can end in one that is up to 0.1 eV per atom above the lowest, with another gap and another ranking of the magnetic orders.", "The ground state's moments on neptunium are the spins alone, without the orbital moments that spin–orbit coupling brings. The real moments on neptunium, and their order, may be quite different, or they may vanish.", "r²SCAN puts the filled 5f levels of neptunium too high and the empty ones too low, which can close a gap, and then makes its magnetic order unreliable.", "r²SCAN can give a metal moments that are too large, or that the real one lacks, and can choose the wrong order."], "caution": "Some of these results are doubtful; see the notes after them.", "structure": {"cell": {"a": 7.899, "c": 18.436}, "sites": [["Li", "3a", 0, 0, 0], ["Li", "9e", 0.5, 0, 0], ["Sc", "3b", 0, 0, 0.5], ["Np", "9d", 0.5, 0, 0.5], ["S", "6c", 0, 0, 0.2519], ["S", "18h", 0.1581, 0.8419, 0.5825]], "relaxed_in": "r²SCAN", "starting_structure": "a calculated one from the Alexandria database"}, "values": {"plasma_frequency_eV": null, "rms_fermi_velocity_1e5_m_per_s": null, "resistivity_times_mean_free_path_1e-16_ohm_m2": null, "spin_polarisation_of_current_percent": null}, "ground_state": {"method": "r²SCAN", "program": "dft", "energy_above_hull_meV_per_atom": 40, "magnetic_order": "ferromagnetic", "kind_of_order_is_decided_in_this_method": false}, "notes_on_the_results": {"notes": ["BoltzTraP2 interpolated the bands from 489 irreducible k-points. The sums over the Fermi surface are at 300 K, without spin–orbit coupling. The plasma frequency is Drude's, unscreened. All electrons are taken to have one mean free path λ, which isn't calculated. Correlations that make electrons heavier are left out. The figures below failed a check, so they are only a guide, and aren't given as values.", "The plasma frequency is 0.16 eV in the ab plane and 0.08 along c, with a root mean square of 0.14. The root-mean-square velocity is 1.73 × 10⁵ m/s.", "The resistivity times λ is 3500 × 10⁻¹⁶ Ω m² in the ab plane and 14000 along c, with a harmonic mean of 4700. A product of over 999 isn't given as a value, since it is only rough, and the k-mesh's noise can make it far too low.", "The mean plasma frequency is 0.14 eV for the majority spin and 0.00 eV for the minority spin, which add in squares. In these sums the two spins have 0.01 and 0.00 states per eV and atom. With one relaxation time, the current's spin polarisation is 100%, in favour of the majority spin.", "With under 0.02 states per eV and atom at the Fermi level the sums are unsure, since the k-meshes may miss or misjudge such small pockets of carriers. The valence and conduction bands overlap by next to nothing, if at all, so the number of carriers depends strongly on the temperature.", "A plasma frequency under 0.2 eV may be mostly the k-mesh's noise.", "The remaining notes are on the crystal's structure and ground state.", "The magnetic order is undecided, since the lowest states are too close to rank with confidence.", "The gap depends on the order: in r²SCAN and on the same k-points, another state, with opposed spins and no net moment, has a gap of 0.22 eV.", "The ground state's bands, in r²SCAN, touch or overlap only slightly, and that functional can close a real gap."]}, "run_times": {"this_property": ["r²SCAN single point with band energies, 7 runs (16 atoms, 784 k-points, spin-polarised): from 6.4 min (bands at 32 k-points) to 38 min (bands at 320 k-points) on 16 vCPUs (Intel Xeon), summing to 1.8 h.", "BoltzTraP2, band interpolation and Boltzmann transport, 4 runs (16 atoms, 7 bands): from 2 s (32 irreducible k-points) to 3 s (489 irreducible k-points) on 4 vCPUs, summing to 10 s.", "Together these used 29 vCPU-hours."]}}